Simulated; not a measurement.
{"material": "PtPb₄ on 6H-SiC(0001)", "family": "contacts to silicon carbide", "design": {"semiconductor": "6H-SiC", "face": "(0001)", "contact": "PtPb4"}, "name": "PtPb₄ on 6H-SiC(0001)", "semiconductor": "6H-SiC", "semiconductor_face": "(0001)", "contact": "PtPb4", "contact_structure": "relaxed from COD 1539051", "contact_space_group": "P4/nbm", "spin": "none, so any magnetic order is left out", "terminating_element": null, "segregated_element": null, "method": "Periodic cells of alternating semiconductor and contact, each with two interfaces and its own orientation of the contact, which takes the strain. The learned potential PET-MAD chose each cell's endings and arrangement. Our DFT code then relaxed all but the semiconductor's middle in r²SCAN (PAW, 480 eV). A barrier joins r²SCAN's Fermi level to the bulk's HSE06 band edges through the electrostatic potential in that middle, with spin–orbit coupling in the valence edge. It is the named face's, and the interface energy is the mean of that face's and the opposite one's. The interface energy is against the bulk semiconductor and the strained contact, whose strain energy is the learned potential's, at the chemical potentials given, which are in the middle of any range that is left free, and against the pure element for any added atoms. That with no reservoir has each cell at the potentials that favour it least, of those that the two crystals allow. A relaxation has settled once its forces are under 0.12 eV/Å and the next step promises under 0.03 eV, or once they are under 0.35 eV/Å and two steps have gained under 0.03 eV.", "check_against_measurements": {"summary": "This method failed its comparison with measurements on such contacts. Against 8 published barriers of cleanly laid or reacted contacts on bare 6H-SiC, it was 0.39 eV off (root mean square), and 0.18 eV too high on average. Seven more, on oxygen-covered 3C-SiC, were 0.71 eV too low. Over all 15, the difference between two contacts was 0.51 eV off, which is worse than the 0.41 eV of predicting none, and had the right sign in only 12 of 23 pairs that differ by 0.2 eV or more. Most compounds, and interface energies, are unchecked. The calculated gaps are 0.11 to 0.14 eV under the measured ones in Hara's thesis (Kyoto University). So these values are this method's, and aren't known to be a real contact's.", "properties": {}}, "notes": ["with one cell, the barrier is that of the arrangement found, and another search could give a different one", "on this polar face the barrier is rough, as the potential's slope in the semiconductor's middle is followed in a straight line to the face", "every interface is clean and at 0 K; the search lets the outer 3 to 4 Å of each crystal mix, which for a reactive metal can take up most or all of the contact, as that may be only 11 Å thick", "the search is short and can miss the lowest arrangement, and the barriers have no image lowering or band bending", "the k-mesh is shifted to leave out the zone's centre, so states at a band's very edge aren't sampled; a negative barrier means that the Fermi level lies in the band, and its size is rough", "VASP supplied the band edges' small steps from the k-mesh to the true extrema, and the spin–orbit shift", "the search could add or remove outer atoms, so the element that meets the contact needn't be the one that usually ends this face"], "electron_barrier_eV": 1.17, "hole_barrier_eV": 1.74, "hse06_band_gap_eV": 2.91, "interface_energy_J_per_m2": 1.5, "interface_energy_with_no_reservoir_J_per_m2": 2.11, "values_are": "means over the cells", "cells_without_a_result": 0, "barrier_standard_error_eV": 0.27, "barrier_standard_error_is": "from the 0.27 eV by which such a contact's cells usually scatter", "chemical_potentials_against_the_elements_eV": {"Si": -0.36, "C": -0.36, "Pt": -0.42, "Pb": -0.1}, "cells": [{"contact_face": "(111)", "contact_strains_percent": [3.5, -3.2], "area_angstrom2": 73.8, "formula": "C72Pb25Pt12Si81", "electron_barrier_eV": 1.17, "hole_barrier_eV": 1.74, "interface_energy_J_per_m2": 1.5, "rough_electron_barrier_at_the_opposite_face_eV": 1.29, "k_mesh": [4, 4, 1], "largest_force_eV_per_angstrom": 0.11, "relaxation_settled": true, "thickest_mixed_layer_angstrom": 0.0, "contact_atoms": 37, "contact_atoms_over_3.6_angstrom_from_the_semiconductors": 20, "structure_from_the_learned_potential": {"lattice_angstrom": [[9.23, 0.0, 0.0], [-4.615, 7.993, 0.0], [-2.126, 1.688, 35.903]], "species": ["Pb", "Pb", "Pb", "Pb", "Pb", "Pb", "Pb", "Pb", "Pt", "Pt", "Pt", "Pt", "Si", "Si", "Si", "Si", "Si", "Si", "Si", "Si", "Si", "C", "C", "C", "C", "C", "C", "C", "C", "C", "Si", "Si", "Si", "Si", "Si", "Si", "Si", "Si", "Si", "C", "C", "C", "C", "C", "C", "C", "C", "C", "Si", "Si", "Si", "Si", "Si", "Si", "Si", "Si", "Si", "C", "C", "C", "C", "C", "C", "C", "C", "C", "Si", "Si", "Si", "Si", "Si", "Si", "Si", "Si", "Si", "C", "C", "C", "C", "C", "C", "C", "C", "C", "Si", "Si", "Si", "Si", "Si", "Si", "Si", "Si", "Si", "C", "C", "C", "C", "C", "C", "C", "C", "C", "Si", "Si", "Si", "Si", "Si", "Si", "Si", "Si", "Si", "C", "C", "C", "C", "C", "C", "C", "C", "C", "Si", "Si", "Si", "Si", "Si", "Si", "Si", "Si", "Si", "C", "C", "C", "C", "C", "C", "C", "C", "C", "Si", "Si", "Si", "Si", "Si", "Si", "Si", "Si", "Si", "C", "C", "C", "C", "C", "C", "C", "C", "C", "Si", "Si", "Si", "Si", "Si", "Si", "Si", "Si", "Si", "Pt", "Pt", "Pt", "Pt", "Pb", "Pb", "Pb", "Pb", "Pb", "Pb", "Pb", "Pb", "Pt", "Pt", "Pb", "Pb", "Pb", "Pb", "Pb", "Pb", "Pb", "Pb", "Pt", "Pt", "Pb"], "cartesian_positions_angstrom": [[4.639, 0.89, -15.507], [2.854, 3.728, -14.88], [0.408, 0.148, -14.014], [0.411, 3.166, -12.77], [-1.194, 7.615, -12.859], [4.981, 2.566, -12.74], [2.293, 6.434, -12.597], [-2.213, 4.861, -12.129], [1.435, 0.973, -11.155], [2.8, 3.777, -11.153], [4.746, 6.173, -10.972], [5.491, 0.415, -10.851], [3.32, 1.71, -9.906], [3.067, 7.57, -9.842], [-2.705, 7.085, -9.756], [4.681, 4.206, -9.741], [-1.221, 4.022, -9.714], [1.126, 4.595, -9.727], [-0.305, 1.672, -9.694], [-0.193, 6.732, -9.648], [6.226, 2.238, -9.64], [3.117, 1.767, -7.959], [3.045, 7.14, -7.943], [-3.056, 7.109, -7.889], [1.503, 4.45, -7.875], [4.593, 4.444, -7.876], [-1.526, 4.407, -7.85], [-0.004, 1.766, -7.835], [-0.018, 7.072, -7.802], [6.165, 1.818, -7.806], [3.052, 5.356, -7.306], [1.553, 2.656, -7.298], [-3.072, 5.32, -7.272], [6.137, 0.012, -7.258], [4.612, 7.978, -7.262], [3.083, 0.008, -7.233], [4.607, 2.674, -7.221], [-0.014, 5.312, -7.171], [-1.524, 2.656, -7.16], [-0.0, -0.013, -5.36], [7.698, 2.661, -5.298], [6.156, 5.324, -5.365], [-1.542, 8.004, -5.342], [1.549, 2.661, -5.378], [-0.005, 5.321, -5.305], [1.534, 7.997, -5.353], [4.606, 2.668, -5.336], [3.069, 5.34, -5.383], [3.072, 7.106, -4.727], [6.149, 1.774, -4.71], [4.608, 4.45, -4.729], [-3.077, 7.101, -4.724], [0.013, 1.768, -4.72], [-1.543, 4.439, -4.7], [-0.001, 7.109, -4.714], [3.073, 1.78, -4.714], [1.545, 4.436, -4.725], [3.077, 7.105, -2.831], [6.153, 1.776, -2.831], [4.615, 4.441, -2.831], [-3.077, 7.105, -2.831], [0.0, 1.776, -2.831], [-1.538, 4.441, -2.831], [0.0, 7.105, -2.831], [3.077, 1.776, -2.831], [1.538, 4.441, -2.831], [1.538, 6.217, -2.204], [4.615, 0.888, -2.204], [3.077, 3.553, -2.204], [4.615, 6.217, -2.204], [7.692, 0.888, -2.204], [6.153, 3.553, -2.204], [-1.538, 6.217, -2.204], [1.538, 0.888, -2.204], [0.0, 3.553, -2.204], [1.538, 6.217, -0.317], [4.615, 0.888, -0.317], [3.077, 3.553, -0.317], [4.615, 6.217, -0.317], [7.692, 0.888, -0.317], [6.153, 3.553, -0.317], [-1.538, 6.217, -0.317], [1.538, 0.888, -0.317], [0.0, 3.553, -0.317], [0.0, 0.0, 0.314], [7.692, 2.664, 0.314], [6.153, 5.329, 0.314], [-1.538, 7.993, 0.314], [1.538, 2.664, 0.314], [0.0, 5.329, 0.314], [1.538, 7.993, 0.314], [4.615, 2.664, 0.314], [3.077, 5.329, 0.314], [0.0, 0.0, 2.206], [7.692, 2.664, 2.206], [6.153, 5.329, 2.206], [-1.538, 7.993, 2.206], [1.538, 2.664, 2.206], [0.0, 5.329, 2.206], [1.538, 7.993, 2.206], [4.615, 2.664, 2.206], [3.077, 5.329, 2.206], [1.538, 6.217, 2.831], [4.615, 0.888, 2.831], [3.077, 3.553, 2.831], [4.615, 6.217, 2.831], [7.692, 0.888, 2.831], [6.153, 3.553, 2.831], [-1.538, 6.217, 2.831], [1.538, 0.888, 2.831], [0.0, 3.553, 2.831], [1.536, 6.222, 4.718], [4.617, 0.892, 4.73], [3.082, 3.545, 4.716], [4.613, 6.218, 4.727], [7.688, 0.895, 4.724], [6.154, 3.545, 4.721], [-1.536, 6.221, 4.725], [1.538, 0.892, 4.728], [-0.001, 3.552, 4.706], [3.07, 7.115, 5.344], [6.151, 1.774, 5.371], [4.62, 4.432, 5.341], [-3.075, 7.109, 5.35], [-0.004, 1.784, 5.346], [-1.539, 4.436, 5.331], [0.002, 7.115, 5.357], [3.08, 1.772, 5.364], [1.541, 4.435, 5.315], [1.547, 4.427, 7.179], [-1.532, 4.436, 7.212], [3.066, 7.123, 7.236], [-0.009, 1.795, 7.238], [4.625, 4.429, 7.229], [-3.077, 7.109, 7.244], [0.0, 7.119, 7.261], [3.079, 1.766, 7.274], [6.147, 1.773, 7.296], [0.02, 5.32, 7.792], [3.072, 5.327, 7.788], [-0.002, 0.018, 7.842], [1.541, 2.67, 7.861], [6.168, 5.324, 7.841], [7.684, 2.681, 7.89], [1.534, 7.989, 7.933], [-1.549, 7.982, 7.925], [4.605, 2.666, 7.917], [0.063, 5.301, 9.633], [3.07, 5.33, 9.633], [-0.01, 0.046, 9.722], [1.536, 2.667, 9.756], [6.19, 5.314, 9.723], [7.668, 2.704, 9.819], [4.583, 2.679, 9.859], [-1.571, 7.952, 9.869], [1.532, 7.976, 9.94], [-0.009, 1.806, 10.366], [3.168, 7.039, 10.385], [1.586, 4.449, 10.386], [-1.458, 4.525, 10.404], [-0.044, 6.991, 10.445], [-3.197, 7.046, 10.451], [6.138, 1.814, 10.492], [4.598, 4.532, 10.353], [3.028, 1.757, 10.514], [4.464, 6.079, 12.233], [-0.31, 5.522, 12.359], [2.25, 4.474, 12.643], [2.649, 1.765, 12.825], [-0.107, 2.633, 13.019], [5.135, 2.938, 13.178], [1.888, 7.397, 13.303], [-2.28, 7.095, 13.36], [4.374, 5.632, 15.016], [0.444, 5.176, 15.287], [2.268, 2.352, 15.552], [7.407, 1.9, 15.775], [2.392, 7.13, 16.351], [4.951, 3.166, 16.343], [-0.134, 8.287, 16.79], [-4.057, 8.0, 17.308], [-2.309, 5.128, 17.267], [2.842, 4.658, 17.823], [-0.128, 3.005, 18.639], [2.333, 7.727, 19.226], [5.474, 2.642, 19.129], [-1.638, 7.378, 19.758], [-1.908, 4.529, 20.25], [0.355, 0.597, 20.176], [4.77, 5.751, 20.547]]}, "structure_relaxed_in_r2scan": {"lattice_angstrom": [[9.23, 0.0, 0.0], [-4.615, 7.993, 0.0], [-2.108, 1.678, 35.798]], "species": ["Pb", "Pb", "Pb", "Pb", "Pb", "Pb", "Pb", "Pb", "Pt", "Pt", "Pt", "Pt", "Si", "Si", "Si", "Si", "Si", "Si", "Si", "Si", "Si", "C", "C", "C", "C", "C", "C", "C", "C", "C", "Si", "Si", "Si", "Si", "Si", "Si", "Si", "Si", "Si", "C", "C", "C", "C", "C", "C", "C", "C", "C", "Si", "Si", "Si", "Si", "Si", "Si", "Si", "Si", "Si", "C", "C", "C", "C", "C", "C", "C", "C", "C", "Si", "Si", "Si", "Si", "Si", "Si", "Si", "Si", "Si", "C", "C", "C", "C", "C", "C", "C", "C", "C", "Si", "Si", "Si", "Si", "Si", "Si", "Si", "Si", "Si", "C", "C", "C", "C", "C", "C", "C", "C", "C", "Si", "Si", "Si", "Si", "Si", "Si", "Si", "Si", "Si", "C", "C", "C", "C", "C", "C", "C", "C", "C", "Si", "Si", "Si", "Si", "Si", "Si", "Si", "Si", "Si", "C", "C", "C", "C", "C", "C", "C", "C", "C", "Si", "Si", "Si", "Si", "Si", "Si", "Si", "Si", "Si", "C", "C", "C", "C", "C", "C", "C", "C", "C", "Si", "Si", "Si", "Si", "Si", "Si", "Si", "Si", "Si", "Pt", "Pt", "Pt", "Pt", "Pb", "Pb", "Pb", "Pb", "Pb", "Pb", "Pb", "Pb", "Pt", "Pt", "Pb", "Pb", "Pb", "Pb", "Pb", "Pb", "Pb", "Pb", "Pt", "Pt", "Pb"], "cartesian_positions_angstrom": [[4.627, 0.94, -15.443], [2.932, 3.788, -14.748], [0.395, 0.173, -14.01], [0.428, 3.151, -12.758], [-1.243, 7.604, -12.87], [5.034, 2.572, -12.726], [2.366, 6.494, -12.589], [-2.198, 4.857, -12.063], [1.375, 0.939, -11.161], [2.794, 3.841, -11.182], [4.744, 6.172, -10.931], [5.472, 0.412, -10.895], [3.23, 1.751, -9.926], [3.07, 7.602, -9.848], [-2.692, 7.091, -9.75], [4.671, 4.182, -9.744], [-1.201, 3.981, -9.708], [1.126, 4.616, -9.729], [-0.316, 1.681, -9.692], [-0.192, 6.753, -9.645], [6.202, 2.217, -9.647], [3.107, 1.772, -7.963], [3.053, 7.141, -7.953], [-3.046, 7.103, -7.883], [1.502, 4.45, -7.874], [4.59, 4.437, -7.877], [-1.52, 4.4, -7.851], [-0.007, 1.76, -7.83], [-0.013, 7.078, -7.796], [6.159, 1.812, -7.805], [3.051, 5.356, -7.315], [1.55, 2.658, -7.3], [-3.073, 5.314, -7.281], [6.142, 0.009, -7.261], [4.62, 7.973, -7.264], [3.085, 0.01, -7.231], [4.602, 2.67, -7.219], [-0.009, 5.315, -7.171], [-1.53, 2.65, -7.158], [0.001, -0.016, -5.357], [7.698, 2.66, -5.297], [6.156, 5.321, -5.369], [-1.539, 8.005, -5.339], [1.548, 2.661, -5.376], [-0.006, 5.32, -5.305], [1.539, 7.996, -5.354], [4.606, 2.664, -5.334], [3.07, 5.338, -5.384], [3.074, 7.103, -4.729], [6.15, 1.772, -4.713], [4.608, 4.448, -4.733], [-3.075, 7.099, -4.728], [0.014, 1.766, -4.724], [-1.544, 4.439, -4.704], [0.002, 7.109, -4.718], [3.072, 1.78, -4.715], [1.546, 4.436, -4.728], [3.077, 7.105, -2.831], [6.153, 1.776, -2.831], [4.615, 4.441, -2.831], [-3.077, 7.105, -2.831], [0.0, 1.776, -2.831], [-1.538, 4.441, -2.831], [0.0, 7.105, -2.831], [3.077, 1.776, -2.831], [1.538, 4.441, -2.831], [1.538, 6.217, -2.204], [4.615, 0.888, -2.204], [3.077, 3.553, -2.204], [4.615, 6.217, -2.204], [7.692, 0.888, -2.204], [6.153, 3.553, -2.204], [-1.538, 6.217, -2.204], [1.538, 0.888, -2.204], [0.0, 3.553, -2.204], [1.538, 6.217, -0.317], [4.615, 0.888, -0.317], [3.077, 3.553, -0.317], [4.615, 6.217, -0.317], [7.692, 0.888, -0.317], [6.153, 3.553, -0.317], [-1.538, 6.217, -0.317], [1.538, 0.888, -0.317], [0.0, 3.553, -0.317], [0.0, 0.0, 0.314], [7.692, 2.664, 0.314], [6.153, 5.329, 0.314], [-1.538, 7.993, 0.314], [1.538, 2.664, 0.314], [0.0, 5.329, 0.314], [1.538, 7.993, 0.314], [4.615, 2.664, 0.314], [3.077, 5.329, 0.314], [0.0, 0.0, 2.206], [7.692, 2.664, 2.206], [6.153, 5.329, 2.206], [-1.538, 7.993, 2.206], [1.538, 2.664, 2.206], [0.0, 5.329, 2.206], [1.538, 7.993, 2.206], [4.615, 2.664, 2.206], [3.077, 5.329, 2.206], [1.538, 6.217, 2.831], [4.615, 0.888, 2.831], [3.077, 3.553, 2.831], [4.615, 6.217, 2.831], [7.692, 0.888, 2.831], [6.153, 3.553, 2.831], [-1.538, 6.217, 2.831], [1.538, 0.888, 2.831], [0.0, 3.553, 2.831], [1.536, 6.218, 4.719], [4.614, 0.89, 4.727], [3.082, 3.544, 4.714], [4.613, 6.217, 4.726], [7.687, 0.894, 4.724], [6.155, 3.544, 4.721], [-1.539, 6.22, 4.723], [1.537, 0.89, 4.726], [-0.001, 3.55, 4.705], [3.069, 7.114, 5.348], [6.148, 1.771, 5.374], [4.619, 4.432, 5.344], [-3.077, 7.109, 5.356], [-0.004, 1.782, 5.348], [-1.537, 4.436, 5.333], [-0.0, 7.114, 5.356], [3.077, 1.772, 5.363], [1.541, 4.431, 5.32], [1.547, 4.424, 7.182], [-1.534, 4.436, 7.207], [3.065, 7.118, 7.238], [-0.011, 1.791, 7.238], [4.622, 4.43, 7.227], [-3.081, 7.108, 7.246], [-0.002, 7.115, 7.257], [3.077, 1.762, 7.267], [6.14, 1.769, 7.297], [0.019, 5.315, 7.802], [3.071, 5.325, 7.802], [-0.008, 0.015, 7.857], [1.538, 2.665, 7.869], [6.167, 5.321, 7.845], [7.681, 2.682, 7.891], [1.533, 7.98, 7.936], [-1.551, 7.98, 7.926], [4.596, 2.668, 7.916], [0.058, 5.292, 9.643], [3.067, 5.326, 9.65], [-0.022, 0.035, 9.743], [1.533, 2.662, 9.764], [6.178, 5.309, 9.717], [7.665, 2.706, 9.823], [4.572, 2.682, 9.858], [-1.578, 7.952, 9.864], [1.523, 7.961, 9.954], [-0.015, 1.801, 10.371], [3.155, 7.036, 10.416], [1.582, 4.444, 10.38], [-1.482, 4.529, 10.418], [-0.066, 6.977, 10.453], [-3.188, 7.04, 10.456], [6.129, 1.809, 10.45], [4.602, 4.528, 10.366], [3.026, 1.752, 10.518], [4.481, 6.038, 12.238], [-0.382, 5.481, 12.385], [2.177, 4.523, 12.67], [2.706, 1.79, 12.832], [-0.097, 2.57, 12.978], [5.202, 2.946, 13.134], [1.83, 7.417, 13.259], [-2.304, 7.115, 13.377], [4.226, 5.586, 14.989], [0.488, 5.2, 15.324], [2.215, 2.462, 15.541], [7.473, 1.9, 15.783], [2.375, 7.17, 16.349], [4.984, 3.156, 16.239], [-0.206, 8.284, 16.699], [-3.938, 7.982, 17.251], [-2.315, 5.148, 17.186], [2.918, 4.698, 17.868], [-0.129, 3.002, 18.576], [2.378, 7.803, 19.157], [5.487, 2.684, 19.099], [-1.526, 7.408, 19.781], [-1.838, 4.565, 20.177], [0.428, 0.587, 20.077], [4.801, 5.783, 20.458]]}}], "notes_on_the_results": {"notes": ["the search could add or remove atoms at the chemical potentials given, as if from a reservoir, and the interface energy includes what that gained; had the two crystals been their only source, with pure elements left over, the same cells would give 2.11 J/m², or less if those elements reacted in turn"]}, "run_times": ["structure search with the learned potential PET-MAD (190 atoms): 731 s on 16 vCPUs (AMD EPYC).", "r²SCAN relaxation in our DFT code (190 atoms): 182 s on 16 vCPUs (Intel Xeon).", "r²SCAN single point in our DFT code (190 atoms): 1,239 s on 16 vCPUs (Intel Xeon)."]}